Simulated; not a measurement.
{"formula": "Hg2NbBr5", "space_group": "I4mm", "property": "electric field gradients and quadrupole couplings", "method": {"name": "r²SCAN+rVV10", "program": "dft", "known_error": "These runs use the DFT code's usual PAW data, as the ground state did."}, "notes": ["The gradients are for atoms at rest. Vzz is the tensor's principal value of largest size. A coupling is the size of eQVzz/h, for the isotope's tabulated quadrupole moment Q (Stone, IAEA, INDC(NDS)-0833, 2021). A site's number counts its element's sites in the structure's order.", "Spin–orbit coupling is left out, which can move the gradients at and beside Hg. In our tests it moved some heavy elements' by next to nothing, and Bi's in Bi₂Se₃ by over half.", "We haven't compared a gradient at Hg with measurement, so the known error doesn't cover it.", "The gradients are those of the magnetic state, whose order, uneven filling of the orbitals or slight distortion can give a site a gradient or an asymmetry that the structure's symmetry forbids. Where it makes a site's atoms differ, the largest is given. An NQR line leaves out the hyperfine field of that order, which would split it.", "The remaining notes are on the crystal's structure and ground state.", "Without a U, r²SCAN+rVV10 can turn an insulating oxide or halide with moments into a metal.", "r²SCAN+rVV10 can give a metal moments that are too large, or that the real one lacks, and can choose the wrong order."], "caution": "Some of these results are doubtful; see the notes after them.", "values": {"sites": {"Hg": {"Vzz_1e21_V_per_m2": -23.9, "asymmetry": 0.41, "Vzz_axis": "along c (towards a neighbouring Hg)", "isotope": "201Hg", "quadrupole_coupling_size_MHz": 224, "highest_NQR_line_MHz": 115}, "Nb": {"Vzz_1e21_V_per_m2": 18.2, "asymmetry": 0.0, "isotope": "93Nb", "quadrupole_coupling_size_MHz": 141, "highest_NQR_line_MHz": 23.5}, "Br1": {"Vzz_1e21_V_per_m2": 19.0, "asymmetry": 0.0, "isotope": "79Br", "quadrupole_coupling_size_MHz": 142, "highest_NQR_line_MHz": 71.1}, "Br2": {"Vzz_1e21_V_per_m2": 18.0, "asymmetry": 0.47, "isotope": "79Br", "quadrupole_coupling_size_MHz": 134, "highest_NQR_line_MHz": 69.5}}}, "structure": {"cell": {"a": 9.4, "c": 5.814}, "sites": [["Hg", "4b", 0, 0.5, 0], ["Nb", "2a", 0, 0, 0.1455], ["Br", "2a", 0, 0, 0.5562], ["Br", "8c", 0.1821, 0.1821, 0.0448]], "relaxed_in": "r²SCAN+rVV10", "starting_structure": "a calculated one from the Alexandria database"}, "ground_state": {"method": "r²SCAN+rVV10", "program": "dft", "energy_above_hull_meV_per_atom": 118, "magnetic_order": "antiferromagnetic"}, "notes_on_the_results": {"notes": ["At Hg, a coarser mesh of k-points changes the gradient by 6%.", "At Nb, Br1 and Br2, a coarser mesh of k-points may change the gradient by up to a quarter, or by 0.04 × 10²¹ V/m² where it is small."]}, "run_times": {"this_property": ["r²SCAN+rVV10 single point with electric field gradients (16 atoms, 350 k-points, spin-polarised): 2.2 min on 4 vCPUs (Intel Xeon).", "r²SCAN+rVV10 single point with electric field gradients on a coarser k-mesh as a check (16 atoms, 180 k-points, spin-polarised): 3.8 min on 4 vCPUs (Intel Xeon).", "Together these used 24 vCPU-minutes."]}}